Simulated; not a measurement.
{"formula": "Cs2TlVF6", "space_group": "R-3m", "property": "magnetocrystalline anisotropy and orbital moments", "method": {"name": "r²SCAN with spin–orbit coupling, in the projected form, by second variation", "program": "dft", "known_error": "Our tests hardly cover such a crystal, and so don't give its error. r²SCAN has no unique form for spins that can tilt. On 60 random magnets with small cells, in the DFT code but with older PAW data and coarser k-meshes, the spin–orbit part in its multicollinear form, which we trust less, differed from the projected form's by a median of 21%, and had the other sign for 6. In the projected form, second variation came within 10% of self-consistent runs for 56 of the 58 of those that had both."}, "notes": ["These values belong to the calculated collinear order, which may well not be the real one, and another order would have others.", "With so heavy an element, second variation can be a third off a self-consistent result.", "The remaining notes are on the crystal's structure and ground state.", "In our tests on five chlorides and bromides, the gap in r²SCAN with a U was up to 1.5 eV too narrow. We have tested no fluoride, whose gap may be several eV too narrow.", "r²SCAN+U can choose the wrong magnetic order, or give one to a crystal that really has none.", "With a U, an order of the d orbitals can distort a crystal far more than it really does."], "caution": "Some of these results are doubtful; see the notes after them.", "values": {"anisotropy_constant_MJ_per_m3": -0.11, "anisotropy_energy_meV_per_magnetic_atom": -0.14, "easy_plane_at_right_angles_to": "c", "direction_is_clear_of_the_known_error": null, "spin_magnetisation_T": 0.12, "orbital_moments_μB": {"spins along c": {"V": -0.03}, "spins along a": {"V": -0.04}}}, "structure": {"cell": {"a": 6.513, "c": 16.058}, "sites": [["Cs", "6c", 0, 0, 0.249], ["Tl", "3a", 0, 0, 0], ["V", "3b", 0, 0, 0.5], ["F", "18h", 0.141, 0.859, 0.5702]], "relaxed_in": "r²SCAN+U (U = 1 eV on V)", "starting_structure": "a measured one from the Crystallography Open Database"}, "ground_state": {"method": "r²SCAN+U", "program": "dft", "energy_above_hull_meV_per_atom": 0, "magnetic_order": "ferromagnetic", "kind_of_order_is_decided_in_this_method": false}, "notes_on_the_results": {"notes": ["These values may be far off, even in sign, since it is an insulator whose V has 2 of one spin's d orbitals, and none of the other's, over 80% full.", "Spin–orbit coupling is added to the collinear state by second variation. In r²SCAN the spin moments within atomic spheres are V 1.53 μB. This calculation leaves out the U, so its moments and gap differ from the ground state's. Without spin–orbit coupling, and on a rough k-mesh, the gap is about 1.2 eV.", "The spins come out lying in the plane at right angles to c. Along c they cost 0.139 meV per magnetic atom more, so K = −0.113 MJ/m³. In our tests on insulators semilocal functionals have missed by as much as this K, so which direction is easiest is in some doubt.", "In meV per magnetic atom, the energy along a less that along c is made of −0.138 from spin–orbit coupling in second variation and −0.001 from the dipolar fields between the atoms (without a sample's shape). Half the change in each element's spin–orbit energy is Cs +0.007, Tl −0.001, V −0.127, F −0.017. That splits what two elements cause together equally between them, and would add up to the first part if second order were exact.", "Orbital moments are means over a site's atoms, projected on orthogonalised (Löwdin) atomic orbitals, in second variation, and positive where parallel to the atom's spin.", "The anisotropy field 2|K|/M would be 2.40 T, but no field, magnetic hardness or energy product is given as a value where μ₀M is under 0.2 T.", "The dipolar part is summed over the spin density of the run without spin–orbit coupling. It leaves out each atom's field on itself, taking an atom to be all the points that lie nearest to it. With touching spheres as the atoms, it would be −0.005 meV per magnetic atom, in place of −0.001.", "In its projected form, r²SCAN sees the spin density only along the direction that is being tested, so a tilt of the spins away from that direction has no exchange field.", "The finest k-mesh has 512 points, with a smearing of 0.05 eV. The directions are compared by their free energies at that smearing. The PAW data and the cutoff, of 627 eV, are the defaults of the DFT code.", "The anisotropy is for 0 K, and includes the dipolar energy. We haven't tested the orbital moments against measurements. The anisotropy belongs to the distorted crystal, and can be quite different in space group Fm-3m, with which the relaxation began.", "The remaining notes are on the crystal's structure and ground state.", "The crystal's structure is within 0.1 Å of space group Fm-3m.", "The crystal's relaxation began in space group Fm-3m with 10 atoms in the primitive cell, and didn't keep that symmetry.", "The magnetic order is undecided, since the lowest states are too close to rank with confidence."]}, "run_times": {"this_property": ["r²SCAN single point (10 atoms, 4×4×4 k-mesh, spin-polarised): 40 s on 4 vCPUs (Intel Xeon).", "NumPy and SciPy, dipolar sum over the spin density: 16 s on 4 vCPUs (Intel Xeon).", "r²SCAN single point with force-theorem magnetic anisotropy, continued from the converged state (10 atoms, 4×4×4 k-mesh, 8×8×8 k-mesh for the non-self-consistent bands, spin-polarised): 3.5 min on 4 vCPUs (Intel Xeon).", "Together these used 18 vCPU-minutes."]}}